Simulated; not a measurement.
{"material": "amorphous Sc₀.₆Zr₀.₄O₁.₇ on monolayer MoS₂", "family": "amorphous insulators on monolayer channels", "design": {"channel": "MoS2", "host": "Sc", "guest": "Zr", "share": 0.4, "nitrogen": 0}, "what": "band alignment of amorphous Sc₀.₆Zr₀.₄O₁.₇ and monolayer MoS₂, as the mean of 16 stacks", "method": "A stack is periodic, with one perfect trigonal prismatic sheet of 12 formula units between the two faces of a film of the insulator. The film was melted and quenched alone by the learned potential PET-MAD, with every mass set to 25 u, and four hydrogens on each face, which extra anions balance (two H₂O in an oxide). Restraints kept it within 21 Å, the anions apart, and each hydrogen on an anion near its face. That potential, with D3's dispersion, laid the sheet on the film and set the stack's height. Then r²SCAN+rVV10 relaxed its atoms for up to about eight steps at Γ, and r²SCAN at one other k-point lined up the sheet and the film's middle by the potentials at their atoms. The insulator's edges are medians over 6 cells of the glass alone, which PET-MAD quenched and r²SCAN relaxed. They are from PBE0 with 1/ε∞ of exact exchange, in one snapshot of PET-MAD's zero-point and 300 K vibrations. The sheet is cut from the 2H crystal, as r²SCAN+rVV10 relaxes that. Its edges are the free sheet's in HSE06, each moved as spin–orbit coupling moves r²SCAN's. The code is our DFT code, but for the crystal, the spin–orbit shifts and the glass's ε∞, which are VASP's. The optical permittivity is from r²SCAN in VASP.", "check_against_measurements": {"summary": "This method failed its check, against 20 barriers for holes by photoemission on MoS₂ and WS₂ of one or more layers. A change of insulator was 1.31 eV off (root mean square), where 0.5 was allowed and predicting no change gives 1.28. The values were 1.0 eV off, and the worst, one each of TiO₂ and ZnO, 2.5 eV. Three changes of channel on silica were 0.95 eV off, against 0.57. Six conduction edges by internal photoemission were from 0.4 eV too low to 1.4 eV too high. These figures are from before hydrogen was tethered to the anions in the melt. The channel's gap, which the barrier for electrons subtracts, is unchecked, as are the density, the permittivity and the bonds.", "properties": {}}, "caveats": ["The barriers rest on the dipoles of the film's faces, which the potential and the assumed amount of hydrogen set, and the standard errors leave that out. The potential feels no long-range field, and nothing keeps a film unpolarised. So a stack's barriers are for the film's middle, between faces whose own can differ by 2 eV. An insulator that is grown on a sheet may meet it quite differently, and its screening of the sheet's gap isn't included.", "A stack has a gap if r²SCAN gives it over 0.3 eV at its one k-point. The others are averaged in, and the mean is unsound if they are the majority.", "By our own rule, a cell is partly crystallised if its cations' strongest Bragg peak is over half a perfect crystal's. Glassy ones have 0.15 to 0.4 of it, and some lie between.", "The hybrid's gaps of these glasses can miss those of real films by about 2 eV either way. Silica's is 9.9 eV against a measured 8.9 (Afanas'ev and Stesmans, 2000).", "The quick quench leaves defects in some films, such as molecules of water, or silicon with under four anions."], "percent_of_stacks_with_a_gap": 100.0, "channel_gap_ev": 2.088, "values": {"electron_barrier_ev": 2.392, "hole_barrier_ev": 1.156, "insulator_gap_ev": 5.636, "density_g_cm3": 4.376, "optical_permittivity": 4.329}, "standard_errors_of_sampling": {"electron_barrier_ev": 0.116, "hole_barrier_ev": 0.086, "insulator_gap_ev": 0.097, "density_g_cm3": 0.046, "optical_permittivity": 0.037}, "standard_deviation_between_stacks_ev": 0.324, "with_the_glass_edges_from": {"r2scan": {"electron_barrier_ev": 1.834, "hole_barrier_ev": 0.355}, "hse06": {"electron_barrier_ev": 2.279, "hole_barrier_ev": 1.035}, "dielectric_dependent_pbe0_at_rest": {"electron_barrier_ev": 2.589, "hole_barrier_ev": 1.319}}, "partly_crystallised_but_counted_with_the_rest": {"stacks": "1 of 16", "cells_of_the_glass": "0 of 6"}, "estimate_for_four_sheets": {"how": "No such stack was calculated. Four free sheets' edges are placed by the potentials at their outermost sheet's atoms, in the monolayer's line-up. They are from a 6×6 k-mesh, which can widen the gap by about 0.1 eV.", "electron_barrier_ev": 2.4, "hole_barrier_ev": 1.696, "channel_gap_ev": 1.541}, "definitions": "The barrier for holes is the channel's valence edge less the insulator's, and that for electrons is the insulator's conduction edge less the channel's. By our own rule, the glass's valence edge passes over one filled level for every 20 anions, which in oxides usually puts it 0.2 to 0.7 eV under the highest, and with nitrogen can put it further. Its conduction edge passes over up to as many empty levels that are spread over fewer than ten atoms.", "run_times": ["r²SCAN and HSE06 on the channel in our DFT code, 2 runs (3 to 12 atoms): 8 to 30 s each on 16 vCPUs (AMD EPYC, Intel Xeon).", "melt, quench and vibrations of the glass with PET-MAD, 6 runs (108 atoms): 1,836 to 2,384 s each on 4 vCPUs (AMD EPYC).", "r²SCAN relaxation of the glass in our DFT code, 6 runs (108 atoms): 117 to 609 s each on 16 vCPUs (AMD EPYC, Intel Xeon).", "levels of the glass in our DFT code, once with HSE06 and twice with dielectric-dependent PBE0, 6 runs (108 atoms): 247 to 283 s each on 16 vCPUs (AMD EPYC).", "melt and quench of the film with PET-MAD, 16 runs (128 atoms): 1,323 to 2,330 s each on 4 vCPUs (AMD EPYC).", "relaxation of the sheet on the film with PET-MAD and D3, 16 runs (164 atoms): 304 to 668 s each on 4 vCPUs (AMD EPYC).", "r²SCAN+rVV10 relaxation of the stack in our DFT code, 16 runs (164 atoms): 57 to 151 s each on 16 vCPUs (AMD EPYC, Intel Xeon)."]}